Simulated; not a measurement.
{"formula": "Y2PTe", "space_group": "R3m", "property": "optical response and colour of a metal", "method": {"name": "r²SCAN+rVV10", "program": "dft", "known_error": "In our tests on 21 metals, its reflectance near 633 nm missed the measured one by 4 percentage points in the median, but by 19 to 28 in copper, TiN and AuAl₂, and in an earlier test by 38 in VN."}, "notes": ["The spectrum is that of independent particles, without local fields or spin–orbit coupling. The free electrons' damping isn't calculated, but taken as 0.1 eV. The transitions between bands are smeared by 0.1 eV, and their lifetimes, which would smooth peaks and dips, are left out.", "A reflectance is a flat surface's at normal incidence, and the colour is that of its mirror reflection in daylight. They and ε are means over polarisations. The film is free-standing and has that mean ε, and the sunlight is AM1.5G. The sphere is far smaller than the wavelength, and a value for a range is a mean over photon energy. The dip is the lowest clear local minimum from 390 to 750 nm, and its place is only rough.", "The lowest plasmon is taken as the first energy at which ε₁ rises through zero with an ε₂ under 2, or under 5 if that zero is sharp. The strongest peak of energy loss can lie far higher."], "caution": "The crystal's structure or ground state is in some doubt; see the notes after the results.", "structure": {"cell": {"a": 4.065, "c": 21.635}, "sites": [["Y", "3a", 0, 0, 0], ["Y", "3a", 0, 0, 0.1936], ["P", "3a", 0, 0, 0.5948], ["Te", "3a", 0, 0, 0.7641]], "relaxed_in": "r²SCAN+rVV10", "starting_structure": "a calculated one from the Alexandria database"}, "values": {"unscreened_plasma_energy_of_free_electrons_eV": 3.04, "least_unscreened_plasma_energy_over_polarisations_eV": 1.27, "polarisation_of_plasmon_and_onset": "across c", "lowest_plasmon_eV": 1.02, "interband_onset_eV": 1.15, "width_of_clear_window_above_plasmon_eV": 0.13, "reflectance_percent": {"450 nm": 31, "550 nm": 32, "633 nm": 37, "650 nm": 36}, "permittivity_at_633_nm": {"ε1": 9.5, "ε2": 11}, "dip_in_reflectance": {"wavelength_nm": 500, "reflectance_percent": 28}, "interband_ε2": {"0.5 eV": 0.0, "0.75 eV": 0.0, "1 eV": 0.15, "1.25 eV": 2.7, "1.5 eV": 5.8, "2 eV": 11, "3 eV": 6.9, "5 eV": 8.3}, "colour_CIELAB": {"L*": 64, "a*": 6, "b*": 3, "C*": 7}, "sunlight_absorbed_by_an_opaque_piece_percent": 64, "daylight_through_a_10_nm_film_percent": 44, "width_of_hyperbolic_range_eV": 0.6, "absorption_of_a_small_sphere_in_water_um2_per_um3": {"400 to 700 nm": 11, "700 to 1350 nm": 6.4}, "mean_interband_ε2_from_800_to_2500_nm": 1.6}, "ground_state": {"method": "r²SCAN+rVV10", "program": "dft", "energy_above_hull_meV_per_atom": 56, "magnetic_order": "none"}, "notes_on_the_results": {"notes": ["The free electrons' plasma energy is 3.04 eV (3.6 across c and 1.3 along c). The plasmon is given for light polarised across c, where the crystal conducts best. With the transitions between bands, the lowest plasmon lies at 1.02 eV, where that polarisation's ε₁ rises through zero and ε₂, with the free electrons' part, is 1.4. By axis, the lowest plasmons are: 1.02 eV across c and none under 8 eV (a zero at 0.32 eV is too damped) along c.", "Up to 8 eV, the mean ε₂ of the transitions between bands has local peaks of 11 at 2.0 eV and 12 at 4.0 eV. For light polarised across c, the ε₂ of the transitions between bands first reaches 1 at 1.15 eV. It stays under 1 from the plasmon up to 1.15 eV, which is a clear window of 0.13 eV.", "At 633 nm, by axis, ε is 6.5 + 7.3i across c and 16 + 20i along c. Depending on the polarisation, it reflects 31% across c and 49% along c, a contrast of 18 points.", "Between 0.5 and 5 eV, a small sphere of it in water absorbs with its most prominent peak at 0.92 eV, where its cross-section for each volume is 39 μm² per μm³ and ε is −3.5 + 1.7i for the polarisation that absorbs most. The sphere's plasmon needs ε₁ near −3.5 and a small ε₂.", "From 0.37 eV to 0.97 eV the crystal is hyperbolic: ε₁ is negative for one polarisation and positive for another, and in both larger in size than ε₂. The loss matters least at 0.62 eV, where ε is −22 + 5.3i across c and 11 + 0.66i along c. Its lower end is set by the positive ε₁, and just beyond it ε is 2.8 + 3.2i along c. Its upper end is set by the negative ε₁, and just beyond it ε is −1.3 + 1.5i across c.", "The remaining notes are on the crystal's structure and ground state.", "The crystal lies 56 meV per atom above another structure of this formula, one built by analogy with a form of Y₂CTe, in space group P6_3/mmc."]}, "run_times": {"this_property": ["r²SCAN+rVV10 single point with independent-particle optics (4 atoms, 578 k-points, 289-point k-mesh for the optics, 62 bands, k·p interpolation between the k-points): 42 s on 4 vCPUs (Intel Xeon)."]}}